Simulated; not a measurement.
{"formula": "Ag2PTeSe4", "space_group": "P1", "property": "optical response and colour of a metal", "method": {"name": "r²SCAN+rVV10", "program": "dft", "known_error": "In our tests on 21 metals, its reflectance near 633 nm missed the measured one by 4 percentage points in the median, but by 19 to 28 in copper, TiN and AuAl₂, and in an earlier test by 38 in VN."}, "notes": ["The spectrum is that of independent particles, without local fields or spin–orbit coupling. The free electrons' damping isn't calculated, but taken as 0.1 eV. The transitions between bands are smeared by 0.1 eV, and their lifetimes, which would smooth peaks and dips, are left out.", "A reflectance is a flat surface's at normal incidence, and the colour is that of its mirror reflection in daylight. They and ε are means over polarisations. The film is free-standing and has that mean ε, and the sunlight is AM1.5G. The sphere is far smaller than the wavelength, and a value for a range is a mean over photon energy.", "The lowest plasmon is taken as the first energy at which ε₁ rises through zero with an ε₂ under 2, or under 5 if that zero is sharp. The strongest peak of energy loss can lie far higher. Over 8 eV ε₁ often grazes zero, so the plasmon can be many eV wide, and another zero could have counted. Its energy hasn't been tested against measurement."], "caution": "Some of these results are doubtful; see the notes after them.", "structure": {"cell": {"a": 4.751, "b": 6.444, "c": 6.711, "alpha": 83.46, "beta": 76.73, "gamma": 87.86}, "sites": [["Ag", "1a", 0, 0, 0], ["Ag", "1a", 0.2279, 0.7405, 0.6055], ["P", "1a", 0.6682, 0.2363, 0.5718], ["Te", "1a", 0.592, 0.5301, 0.0796], ["Se", "1a", 0.0987, 0.6678, 0.2399], ["Se", "1a", 0.2414, 0.3359, 0.7672], ["Se", "1a", 0.5291, 0.1593, 0.2733], ["Se", "1a", 0.6868, 0.8951, 0.7006]], "relaxed_in": "r²SCAN+rVV10", "starting_structure": "a calculated one from the Alexandria database"}, "values": {"unscreened_plasma_energy_of_free_electrons_eV": 1.94, "least_unscreened_plasma_energy_over_polarisations_eV": 0.39, "polarisation_of_plasmon_and_onset": "in the direction in which the crystal conducts best", "lowest_plasmon_eV": 16.76, "interband_onset_eV": 0.51, "reflectance_percent": {"450 nm": 37, "550 nm": 37, "633 nm": 37, "650 nm": 37}, "permittivity_at_633_nm": {"ε1": 9.5, "ε2": 9.5}, "interband_ε2": {"0.5 eV": 0.54, "0.75 eV": 3.2, "1 eV": 8.7, "1.25 eV": 8.2, "1.5 eV": 9.1, "2 eV": 9.4, "3 eV": 8.8, "5 eV": 7.2}, "colour_CIELAB": {"L*": 67, "a*": -1, "b*": 1, "C*": 1}, "sunlight_absorbed_by_an_opaque_piece_percent": 62, "daylight_through_a_10_nm_film_percent": 39, "width_of_hyperbolic_range_eV": 0.33, "absorption_of_a_small_sphere_in_water_um2_per_um3": {"400 to 700 nm": 13, "700 to 1350 nm": 4.3}, "mean_interband_ε2_from_800_to_2500_nm": 6.3}, "ground_state": {"method": "r²SCAN+rVV10", "program": "dft", "energy_above_hull_meV_per_atom": 108, "magnetic_order": "none"}, "notes_on_the_results": {"notes": ["The free electrons' plasma energy is 1.94 eV (3.3 along a, 0.7 at 19° from c and 0.4 at 21° from b). The plasmon is given for light polarised in the direction in which the crystal conducts best. That polarisation's ε₁ first rises through zero at 0.74 eV, but with an ε₂ of 7.1 that is too damped to count as a plasmon. The lowest zero that is sharp, or has little loss, is the plasmon at 16.76 eV.", "Up to 8 eV, the mean ε₂ of the transitions between bands has a local peak of 11 at 2.4 eV. For light polarised in the direction in which the crystal conducts best, the ε₂ of the transitions between bands first reaches 1 at 0.51 eV. A clear window, in which it stays under 1 just above the plasmon, is looked for only where the plasmon lies under 5 eV.", "The absorption of a small sphere of it in water has no strong, clear peak between 0.5 and 5 eV, but rises to 50 μm² per μm³ by 5 eV. The sphere's plasmon needs ε₁ near −3.5 and a small ε₂.", "From 0.3 eV, the lowest energy that is looked at, to 0.63 eV the crystal is hyperbolic: ε₁ is negative for one polarisation and positive for another, and in both larger in size than ε₂. The loss matters least at 0.41 eV, where ε is −43 + 15i at 4° from a and 14 + 0.24i at 20° from b. Its upper end is set by the negative ε₁, and just beyond it ε is −7.1 + 7.1i perpendicular to the bc plane.", "r²SCAN+rVV10 puts the filled d bands of Ag too high, so any transitions from them begin too low, in a true metal by some tenths of an eV. Its free electrons move almost only along one direction. Such a metal often opens a gap by a Peierls distortion, which needs a larger cell or less symmetry than the relaxation allows.", "The remaining notes are on the crystal's structure and ground state.", "The crystal's relaxation moved far from the starting structure."]}, "run_times": {"this_property": ["r²SCAN+rVV10 single point with independent-particle optics (8 atoms, 324 k-points, 118 bands, k·p interpolation between the k-points): 86 s on 16 vCPUs (AMD EPYC)."]}}